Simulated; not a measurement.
{"formula": "BaY4S6", "space_group": "Cmcm", "property": "relaxed structure and formation energy", "method": {"name": "r²SCAN", "program": "dft", "known_error": "On compounds other than oxides and halides in our tests, it missed measured formation enthalpies by 0.06 eV per atom and volumes by 1.6% on average. Its competing phases and elements may have used any of our builds. Put on one zero, their energies agreed within 0.13 meV per atom in nine of ten, but about one magnetic run in fifty ended in another state."}, "notes": ["A learned potential took the relaxation's first steps, and DFT finished it. No distortion of lower symmetry was looked for, except any that an order of spins or orbitals brings, so the crystal may be unstable against one.", "The hull is built from a list of measured and predicted phases of these elements, in the same method. Most of those were relaxed by a learned potential and then loosely by DFT, which in a few left the potential's cell as it was.", "In our tests the cohesive energies of 22 transition metals missed by 0.4 eV per atom on average, and a compound carries its elements' errors in proportion.", "The states at the Fermi level are averaged over about 0.1 eV.", "A label such as Y1 counts that element's sites, in the structure's order.", "The formation energy is relative to bcc Ba, hcp Y (ferromagnetic in r²SCAN, unlike the real metal; the moments lower that metal by about 40 meV per Y atom) and orthorhombic S₈.", "Our list of phases has no other structure of this formula, so none was compared."], "values": {"formation_energy_eV_per_atom": -2.382, "energy_above_hull_meV_per_atom": 25, "cohesive_energy_eV_per_atom": 5.68, "band_gap_eV": 0.0, "states_at_fermi_level_per_eV_per_atom": 0.31, "unenhanced_sommerfeld_coefficient_mJ_per_K2_per_mol_of_atoms": 0.73, "density_g_per_cm3": 4.3, "volume_Å3_per_atom": 24.08, "magnetic_order": "none", "dimensions_of_bonding": 3, "is_polar": false, "nearest_neighbours_Å": {"Y–S": 2.65, "Ba–S": 3.07}, "neighbours": {"Ba": "8 S (2 at 3.07, 4 at 3.17 and 2 at 3.67 Å) [1 more S at 4.17 Å]", "Y1 and Y2": "6 S at 2.65 to 2.87 Å [YS₆ octahedron, angles 85 to 95°]", "S1": "6 Y (4 at 2.80 and 2 at 2.87 Å)", "S2": "2 Y at 2.65 Å (142° apart) and 2 Ba at 3.07 Å", "S3": "5 Y (2 at 2.79, 2 at 2.80 and 1 at 2.82 Å) and 1 Ba at 3.67 Å", "S4": "3 Y (1 at 2.69 and 2 at 2.72 Å) and 2 Ba at 3.17 Å"}, "shortest_distances_of_other_pairs_Å": {"Y–Y": 3.9, "Ba–Ba": 3.99}, "lowest_mixture_of_other_formulas": [{"formula": "BaY2S4", "space_group": "Pnma", "share_of_atoms": 0.636, "formation_energy_eV_per_atom": -2.488, "structure_is_from": "the Materials Project"}, {"formula": "YS", "space_group": "Fm-3m", "share_of_atoms": 0.364, "formation_energy_eV_per_atom": -2.264, "structure_is_from": "the Materials Project"}], "energy_above_that_mixture_meV_per_atom": 25}, "structure": {"cell": {"a": 3.987, "b": 13.022, "c": 20.404}, "sites": [["Ba", "4c", 0, 0.159, 0.25], ["Y", "8f", 0, 0.0952, 0.627], ["Y", "8f", 0, 0.3627, 0.5398], ["S", "4a", 0, 0, 0], ["S", "4c", 0, 0.8385, 0.25], ["S", "8f", 0, 0.2696, 0.0848], ["S", "8f", 0, 0.4602, 0.656]], "relaxed_in": "r²SCAN", "before_relaxation": {"source": "a calculated one from the Alexandria database", "space_group": "Cmcm", "cell": {"a": 3.997, "b": 13.065, "c": 20.491}, "sites": [["Ba", "4c", 0, 0.1582, 0.25], ["Y", "8f", 0, 0.0957, 0.6268], ["Y", "8f", 0, 0.3627, 0.5397], ["S", "4a", 0, 0, 0], ["S", "4c", 0, 0.8382, 0.25], ["S", "8f", 0, 0.2689, 0.0848], ["S", "8f", 0, 0.4607, 0.6559]]}}, "notes_on_the_results": {"notes": ["Through its 8 S, Ba shares faces with 2 Ba, edges with 10 Y, and corners with 6 Y. Through its 6 S, Y1 shares edges with 3 Ba and 7 Y, and corners with 2 Ba and 4 Y (Y–S–Y 142 to 180°). Through its 6 S, Y2 shares edges with 2 Ba and 10 Y, and corners with 1 Ba and 4 Y (Y–S–Y 179 to 180°).", "The relaxed crystal is itself among the listed phases, one from Alexandria.", "No lower state came from starting with parallel or opposed spins."]}, "run_times": {"relaxation_and_ground_state": ["The learned potential PET-MAD, first guess at the structure, which DFT may not use (22 atoms): 16 s on 4 vCPUs (AMD EPYC).", "r²SCAN single point (22 atoms, 24 k-points, spin-polarised): 27 s on 4 vCPUs (AMD EPYC).", "r²SCAN single point, 11 runs: from 9 s (22 atoms, 96 k-points, light settings) to 40 s (44 atoms, 48 k-points, spin-polarised, light settings) on 16 vCPUs (AMD EPYC), summing to 4.4 min.", "r²SCAN relaxation (22 atoms, 80 k-points, 6 steps): 24 s on 16 vCPUs (AMD EPYC).", "r²SCAN single point with band energies (22 atoms, 80 k-points, bands at 112 k-points): 32 s on 16 vCPUs (AMD EPYC).", "Together these used 88 vCPU-minutes."]}}